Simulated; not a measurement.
{"formula": "CrN", "space_group": "P6_3/mmc", "property": "optical response and colour of a metal", "method": {"name": "r²SCAN", "program": "dft", "known_error": "In our tests on 21 metals, its reflectance near 633 nm missed the measured one by 4 percentage points in the median, but by 19 to 28 in copper, TiN and AuAl₂, and in an earlier test by 38 in VN."}, "notes": ["The spectrum is that of independent particles, without local fields or spin–orbit coupling. The free electrons' damping isn't calculated, but taken as 0.1 eV. The transitions between bands are smeared by 0.1 eV, and their lifetimes, which would smooth peaks and dips, are left out.", "A reflectance is a flat surface's at normal incidence, and the colour is that of its mirror reflection in daylight. They and ε are means over polarisations. The film is free-standing and has that mean ε, and the sunlight is AM1.5G. The sphere is far smaller than the wavelength, and a value for a range is a mean over photon energy. The dip is the lowest clear local minimum from 390 to 750 nm, and its place is only rough.", "These are the figures of the magnetic order that is given, and can change much with that order. The plasma energy and colour can be far off if the moments are false. Its magnetic order, with its orbitals, has less symmetry than the structure, and so adds to any difference between polarisations. Domains, or warmth, would average that part out.", "The remaining notes are on the crystal's structure and ground state.", "r²SCAN can give a metal moments that are too large, or that the real one lacks, and can choose the wrong order."], "caution": "Some of these results are doubtful; see the notes after them.", "values": {"unscreened_plasma_energy_of_free_electrons_eV": null, "polarisation_of_plasmon_and_onset": "none, as they are those of the mean ε", "lowest_plasmon_eV": null, "interband_onset_eV": null, "reflectance_percent": {"450 nm": 43, "550 nm": 47, "633 nm": 43, "650 nm": 42}, "permittivity_at_633_nm": {"ε1": 14, "ε2": 13}, "dip_in_reflectance": {"wavelength_nm": 650, "reflectance_percent": 42}, "interband_ε2": {"0.5 eV": 16, "0.75 eV": 15, "1 eV": 17, "1.25 eV": 15, "1.5 eV": 16, "2 eV": 14, "3 eV": 12, "5 eV": 12}, "colour_CIELAB": {"L*": 73, "a*": -4, "b*": 4, "C*": 5}, "sunlight_absorbed_by_an_opaque_piece_percent": 55, "daylight_through_a_10_nm_film_percent": 25, "width_of_hyperbolic_range_eV": null, "absorption_of_a_small_sphere_in_water_um2_per_um3": {"400 to 700 nm": 11, "700 to 1350 nm": 3.7}, "mean_interband_ε2_from_800_to_2500_nm": 16}, "structure": {"cell": {"a": 2.819, "c": 10.211}, "sites": [["Cr", "2a", 0, 0, 0], ["Cr", "2b", 0, 0, 0.25], ["N", "4f", "1/3", "2/3", 0.1231]], "relaxed_in": "r²SCAN", "starting_structure": "a guess, made by putting other elements into another crystal's structure, and relaxing or resizing it with learned potentials"}, "ground_state": {"method": "r²SCAN", "program": "dft", "energy_above_hull_meV_per_atom": 223, "magnetic_order": "antiferromagnetic"}, "notes_on_the_results": {"notes": ["In this method it is a semimetal, whose few free carriers depend on how the Fermi level is smeared. Their plasma energy comes out about 0.8 eV (0.4 across c and 1.2 along c), which is too rough to count as a value, and the plasmon gets none either.", "Up to 8 eV, the mean ε₂ of the transitions between bands has local peaks of 18 at 2.3 eV and 13 at 4.8 eV. It is already over 1 at 0.3 eV, the lowest energy that is looked at, so no onset is given.", "At 633 nm, depending on the polarisation, the reflectance runs from 39 to 45%, a contrast of 6 points.", "The absorption of a small sphere of it in water has no strong, clear peak between 0.5 and 5 eV, but rises to 39 μm² per μm³ by 5 eV. The sphere's plasmon needs ε₁ near −3.5 and a small ε₂.", "From 5.61 eV to 5.87 eV, ε₁ is negative for one polarisation and positive for another, and that is the widest of several such stretches. But to count as hyperbolic it has to be larger in size than ε₂ in both, and no such range is 0.05 eV wide. Within that stretch it comes nearest at 5.72 eV, where ε is 0.28 + 10i across c and 1.2 + 9.6i along c.", "The order of its spins splits polarisations that the structure makes alike, so its contrast between polarisations and any hyperbolic range may owe something to that order, and aren't given as values.", "The remaining notes are on the crystal's structure and ground state.", "The crystal lies 223 meV per atom above another structure of this formula, a measured one (COD 9016422) in space group Fm-3m.", "In its magnetic order, a distortion strains the crystal by up to 2.6% and shifts atoms by up to 0.04 Å, which is averaged out in the structure that is given.", "The ground state's bands, in r²SCAN, touch or overlap only slightly, and that functional can close a real gap."]}, "run_times": {"this_property": ["r²SCAN single point with independent-particle optics (16 atoms, 648 k-points, 90 empty bands, spin-polarised): 29 min on 16 vCPUs (AMD EPYC)."]}}